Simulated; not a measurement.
{"material": "amorphous TiO₂", "defect": "interstitial Cl", "method": "These results are calculated by density functional theory, in the hybrid HSE06 unless a key names another functional. The film is modelled by 6 periodic cells, with no surface, which were chosen from 8 for a low energy and a wide gap. First the learned potential PET-MAD-S 1.6 quenched them from the melt at about 50 K/ps, with springs to keep hot anions from pairing. r²SCAN then aged each by keeping whichever of over 100 local disturbances lowered it, and r²SCAN+rVV10 relaxed it to zero stress. Plain r²SCAN then relaxed its atoms once more. Each site is a random hollow of a cell. The film only relaxes about the defect, and isn't melted or annealed with it, so an impurity that was there during growth may be bonded otherwise. The search can move the defect by a bond or more, and to another place at each charge. Our plane-wave PAW DFT code relaxed each charge at fixed volume and spin, first in r²SCAN (500 eV) from distorted starts and from the neighbouring charges' structures, and then in HSE06 (450 eV) from the best of those, at Γ. Spin–orbit coupling and zero-point motion are left out. Charged cells have Kumagai and Oba's correction, and vertical levels that of Gake et al., both in our own code, with the film's dielectric constants from perturbation theory in r²SCAN, at Γ in one to three of its cells.", "known_error": "In our tests, mostly on vacancies, H and main-group guests in oxides and nitrides, a site's thermodynamic level in HSE06 moved by 0.05 eV in VASP at the same structures (root mean square), by 0.2 in a cell four times as large, and by 0.2 with 60% more starts, which moved a mean of six sites by 0.1. Most hardly moved, and a few by 1 eV or more. Those starts moved HSE06's vertical levels by 0.4 eV, and formation energies in both HSE06 and r²SCAN by 0.2, apart from two sites in Si₃N₄. Where we compared them, HSE06's gaps of such cells lay from about 1.5 eV under measured ones (SiO₂ and AlN) to about 1 over (Nb₂O₅), so whether a level near an edge is in a real film's gap isn't settled.", "check_against_measurements": "In HSE06, eleven vertical levels in amorphous oxides were 0.9 eV from measured absorption, photoemission and detrapping energies (root mean square), which misses our bar of 0.6, though an absorption also has the attraction that these leave out. The error in a change was 1.2 eV, against 2.1 for predicting none. HSE06's thermodynamic levels in two silicate glasses failed against redox potentials in melts: under 80% of pairs were in order, and changes were worse than predicting none. A melt compensates each charge and these cells don't, and the errors follow the defect's charge, by about 1 eV for each unit.", "definitions": "A level is the Fermi level at which two relaxed charges are equal in energy, whatever barrier lies between them. A vertical level keeps the atoms of its first charge, and has no attraction between electron and hole. Each method's edges are its own highest filled and lowest empty levels of the same cell with nothing added. They can be tail states, and they and the film's own traps can lie on the miscoordinated atoms that a fast quench leaves. U is the level at which a charge gains an electron less that at which it loses one. It is given only at sites where every carrier is on or beside the defect, so its mean needn't be the difference of the mean levels. A carrier counts as spread if under about half of it lies in a sphere of 15 atoms' volume. So small a cell can't hold a shallow, hydrogen-like state. A state with no unpaired electron is spin-restricted. Each method has its own state of each charge, which is the lowest that it found, except that one with a spread carrier has to be 0.7 eV lower to count, and one with a carrier trapped elsewhere 0.5 eV. Charges that weren't tried can be lower, as the film itself can trap further carriers. A bond is any contact within 0.45 Å of the covalent radii's sum that no third atom bridges at over 80°. Formation energies have the Fermi level at the method's own valence edge, and exchange atoms with Cl₂ molecules. They leave out what the glass itself gained, where undoing the defect shows a gain. An atom's spin or share is that in its Voronoi cell.", "charges_tried": ["+1", "0", "−1"], "site": "6 of 6", "place_angstrom": [0.43, 10.02, 10.18], "the_host_cells_atoms_by_number_of_bonds_in_r2scan": {"O": {"2": 15, "3": 45, "4": 12}, "Ti": {"5": 8, "6": 23, "7": 5}}, "structure_before_relaxing_made_from_the_r2scan_host": {"lattice_angstrom": [[10.582, -0.169, -0.152], [-0.168, 10.951, 0.12], [-0.153, 0.122, 10.548]], "positions_angstrom": {"O1": [-0.01, 3.15, 8.22], "O2": [9.37, 5.27, 8.88], "O3": [4.66, -0.02, 1.69], "O4": [3.52, 3.83, 6.7], "O5": [1.16, 2.45, 2.52], "O6": [7.96, 3.39, 7.78], "O7": [9.93, 7.89, 6.51], "O8": [0.43, 7.26, 8.75], "O9": [1.83, 9.92, 9.15], "O10": [1.32, 9.81, 6.56], "O11": [4.61, 10.17, 10.16], "O12": [5.74, 5.97, 4.16], "O13": [5.62, 3.78, 8.56], "O14": [8.03, 3.57, 0.27], "O15": [0.67, 0.61, 4.63], "O16": [9.16, 1.46, 3.09], "O17": [7.42, 1.65, 5.21], "O18": [1.47, 5.74, 0.22], "O19": [4.72, 2.76, 0.78], "O20": [10.18, -0.33, 0.87], "O21": [1.76, 2.77, 5.14], "O22": [5.36, 8.09, 8.54], "O23": [0.26, 4.29, 3.61], "O24": [9.64, 9.71, 8.53], "O25": [5.68, 10.99, 4.35], "O26": [4.63, 3.5, 3.89], "O27": [6.1, 4.71, 1.46], "O28": [6.47, 1.17, 0.17], "O29": [2.71, 4.11, 1.88], "O30": [10.23, 8.82, 3.35], "O31": [8.55, 1.42, 9.38], "O32": [7.33, 10.29, 2.22], "O33": [3.77, 10.02, 7.43], "O34": [6.11, 7.77, 0.71], "O35": [7.59, 6.44, 2.45], "O36": [2.42, 8.8, 2.45], "O37": [0.41, 1.0, 9.59], "O38": [1.6, 11.02, 2.26], "O39": [7.51, 7.66, 5.13], "O40": [1.88, 4.78, 8.23], "O41": [8.64, 7.13, 0.03], "O42": [3.81, 5.35, 9.89], "O43": [2.73, 7.62, 7.74], "O44": [9.64, 6.5, 4.27], "O45": [8.19, 5.31, 6.35], "O46": [0.36, 5.3, 6.32], "O47": [4.0, 1.53, 8.75], "O48": [7.36, 9.68, 10.12], "O49": [9.75, 5.23, 1.09], "O50": [1.84, 1.57, 7.21], "O51": [6.51, 9.68, 6.74], "O52": [2.88, 5.04, 4.55], "O53": [3.11, 10.13, 4.9], "O54": [6.7, 5.86, 9.69], "O55": [5.56, 5.92, 6.8], "O56": [6.58, 1.99, 2.82], "O57": [8.51, 10.13, 4.84], "O58": [3.34, 1.38, 3.77], "O59": [4.65, 8.32, 5.73], "O60": [1.79, 7.45, 5.09], "O61": [7.66, 7.31, 7.89], "O62": [5.93, 3.48, 5.94], "O63": [0.57, 8.12, 0.8], "O64": [5.29, 8.68, 2.81], "O65": [2.96, 7.82, 10.3], "O66": [0.15, 3.09, 0.41], "O67": [2.66, 1.29, 0.13], "O68": [7.97, 4.11, 4.16], "O69": [9.87, 2.75, 5.64], "O70": [4.68, 1.25, 6.09], "O71": [1.31, 6.26, 2.64], "O72": [4.0, 6.35, 1.9], "Ti73": [6.78, 5.05, 8.0], "Ti74": [7.83, 5.43, 0.76], "Ti75": [2.17, 0.76, 5.47], "Ti76": [6.95, 7.91, 9.56], "Ti77": [10.16, 6.58, 10.28], "Ti78": [2.37, 7.3, 1.41], "Ti79": [5.65, 1.98, 4.56], "Ti80": [6.58, 2.72, 1.18], "Ti81": [0.74, 4.36, 1.75], "Ti82": [4.63, 4.91, 5.28], "Ti83": [11.09, 9.3, 1.92], "Ti84": [7.84, 5.87, 4.22], "Ti85": [0.95, 1.36, 0.87], "Ti86": [4.27, 4.63, 0.94], "Ti87": [-0.04, 2.32, 4.13], "Ti88": [3.79, 9.01, 8.99], "Ti89": [0.86, 6.01, 4.39], "Ti90": [5.02, 10.27, 5.98], "Ti91": [7.78, 0.33, 3.63], "Ti92": [4.69, 2.73, 7.41], "Ti93": [8.13, 3.26, 5.85], "Ti94": [9.2, 3.14, 9.23], "Ti95": [3.24, 10.59, 3.04], "Ti96": [9.7, 6.07, 7.18], "Ti97": [6.29, 7.83, 6.63], "Ti98": [2.78, 3.29, 3.62], "Ti99": [9.21, 8.47, 4.88], "Ti100": [4.68, 1.02, -0.04], "Ti101": [2.35, 6.23, 9.11], "Ti102": [1.21, 3.59, 6.98], "Ti103": [0.48, 9.05, 8.02], "Ti104": [9.09, -0.21, 9.76], "Ti105": [2.06, 0.79, 8.9], "Ti106": [2.75, 8.54, 6.1], "Ti107": [5.65, 6.99, 2.47], "Ti108": [5.99, 9.63, 1.24], "Cl109": [0.43, 10.02, 10.18]}}, "gap_in_hse06_ev": 4.19, "gap_in_r2scan_ev": 2.93, "levels": [{"charges": "+1/0", "above_valence_edge_in_hse06_ev": 2.38, "below_conduction_edge_in_hse06_ev": 1.81, "above_valence_edge_in_r2scan_ev": 1.41}, {"charges": "0/−1", "above_valence_edge_in_hse06_ev": 1.34, "below_conduction_edge_in_hse06_ev": 2.85, "above_valence_edge_in_r2scan_ev": 0.65}, {"charges": "+1/−1", "above_valence_edge_in_hse06_ev": 1.86, "below_conduction_edge_in_hse06_ev": 2.33, "above_valence_edge_in_r2scan_ev": 1.03}], "vertical_levels": [{"from_charge": "0", "to_charge": "+1", "above_valence_edge_in_hse06_ev": -0.15, "below_conduction_edge_in_hse06_ev": 4.33, "notes_on_hse06": ["Here it lies within the valence band."]}, {"from_charge": "0", "to_charge": "−1", "above_valence_edge_in_hse06_ev": 2.98, "below_conduction_edge_in_hse06_ev": 1.2}, {"from_charge": "−1", "to_charge": "0", "above_valence_edge_in_hse06_ev": 0.18, "below_conduction_edge_in_hse06_ev": 4.01}], "u_by_charge_in_hse06_ev": {"0": -1.04}, "states_in_hse06": [{"charge": "+1", "unpaired_electrons": 0, "carriers": "on or beside the defect", "lowest_of_the_charges_tried_at_fermi_levels": "below 1.86 eV", "formation_energy_in_hse06_ev": -0.19, "formation_energy_in_r2scan_ev": 0.28, "correction_included_in_hse06_ev": 0.22, "bonds_of_the_added_Cl": "O at 1.66, Ti at 2.88 Å", "new_bonds_between_anions": ["O32–Cl109 at 1.66 Å"], "unpaired_electrons_tried_in_either_method": [0, 2], "starts": {"HSE06": 1, "r²SCAN": 22}, "largest_force_ev_per_angstrom": 0.046, "relaxed_positions_of_atoms_that_moved_over_0.15_angstrom": {"O30": [10.58, 8.88, 3.59], "O34": [6.01, 7.72, 0.6], "Ti91": [7.82, 0.46, 3.87], "Ti108": [5.91, 9.54, 1.08], "Cl109": [-2.58, 9.16, 12.97]}}, {"charge": "0", "unpaired_electrons": 1, "carriers": "on or beside the defect", "formation_energy_in_hse06_ev": 2.19, "formation_energy_in_r2scan_ev": 1.69, "bonds_of_the_added_Cl": "Ti at 2.58, Ti at 2.64 Å", "atoms_with_most_spin": [{"atom": "O32", "spin": 0.49, "from_the_added_atom_angstrom": 2.2, "bonds": "Ti at 1.89, Ti at 1.93 Å"}, {"atom": "Cl109", "spin": 0.45}], "unpaired_electrons_tried_in_either_method": [1], "starts": {"HSE06": 1, "r²SCAN": 25}, "largest_force_ev_per_angstrom": 0.02, "relaxed_positions_of_atoms_that_moved_over_0.15_angstrom": {"O30": [10.76, 8.89, 3.74], "O32": [7.24, 10.51, 2.17], "O35": [7.54, 6.22, 2.41], "O60": [1.9, 7.35, 5.16], "Ti73": [6.67, 4.95, 7.97], "Cl109": [-2.21, 8.97, 12.99]}}, {"charge": "−1", "unpaired_electrons": 0, "lowest_of_the_charges_tried_at_fermi_levels": "above 1.86 eV", "formation_energy_in_hse06_ev": 3.53, "formation_energy_in_r2scan_ev": 2.34, "correction_included_in_hse06_ev": -0.14, "bonds_of_the_added_Cl": "Ti at 2.33, Ti at 2.44 Å", "unpaired_electrons_tried_in_either_method": [0, 2], "starts": {"HSE06": 1, "r²SCAN": 16}, "largest_force_ev_per_angstrom": 0.012, "relaxed_positions_of_atoms_that_moved_over_0.15_angstrom": {"O27": [6.01, 4.71, 1.32], "O30": [10.91, 8.93, 3.83], "O32": [7.13, 10.55, 2.14], "O35": [7.52, 6.17, 2.44], "O57": [8.51, 10.1, 4.68], "O60": [1.95, 7.34, 5.19], "Ti83": [10.99, 9.25, 2.06], "Ti99": [9.36, 8.51, 4.7], "Cl109": [-1.92, 8.74, 13.02]}}]}